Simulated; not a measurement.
{"formula": "SrMnSn", "space_group": "P4/nmm", "property": "lattice thermal conductivity", "of": {"temperature_K": 600}, "method": {"name": "the phonons' Boltzmann equation with three-phonon, four-phonon and isotope scattering but none by spins, and wave-like tunnelling between branches, on forces from r²SCAN", "program": "The DFT code, phono3py 4.13 and FourPhonon 1.3, with our own scripts for the force constants", "known_error": "In our test of r²SCAN near 300 K on 44 crystals that are bonded in three dimensions, it lay typically 13% above single crystals' measured values and 50% above polycrystals', and one in ten was off by a factor of 2. None of those was a metal or a magnet, or held hydrogen."}, "notes": ["The conductivity is a mean over directions, for the perfect lattice as it is at 0 K, whether or not that survives to this temperature.", "The force constants were fitted to the forces in 54 randomly displaced supercells, without the long-range forces of Born charges, for which the crystal's gap in r²SCAN is too narrow.", "The forces are those of the antiferromagnetic state that was calculated, at 0 K. Heat that the spins carry is left out, and so is their scattering of phonons. That scattering would lower the lattice's part, above all where the spins are disordered. In our test at 300 K, MnF₂, MnO and MnTe, and NiO and Fe₂O₃ with a U, came out at 0.7 to 1.4 times their measured conductivities, but Cr₂O₃ at 3.4 times.", "The strongest bonds set the cubic forces' share, which says little of a loosely held atom.", "The carriers' medians are weighted by the heat that each mode carries, and that of the free path needn't be the product of the other two. These medians follow whichever modes still carry the heat, so more scattering can raise them.", "Branches are counted from the lowest at each wavevector.", "The phonons' mesh has 2,025 wavevectors, and a listed mode's share of the heat is that of all its equivalent wavevectors together. The modes nearest Γ also stand for the longer waves that the mesh misses, so their shares, and those of the lowest frequencies, depend on the mesh.", "Tunnelling between branches is in the conductivity, and is left out of the shares of the heat and of the medians.", "The grains' walls are taken to scatter every phonon. The values by axis within one grain have the bulk crystal's tunnelling.", "The heat capacity and the diffusivity too are the vibrations' alone.", "Wavevectors q are in the reciprocal axes of the conventional cell.", "The values leave out spin–orbit coupling.", "The remaining notes are on the crystal's structure and ground state.", "The ground state's two gaps alone don't show whether spin–orbit coupling has inverted the bands.", "r²SCAN can choose the wrong magnetic order, or give one to a crystal that really has none."], "caution": "Some of these results are doubtful; see the notes after them.", "structure": {"origin_choice": 2, "cell": {"a": 4.675, "c": 7.704}, "sites": [["Sr", "2c", 0.25, 0.25, 0.3255], ["Mn", "2a", 0.75, 0.25, 0], ["Sn", "2c", 0.25, 0.25, 0.7891]], "relaxed_in": "r²SCAN", "starting_structure": "a measured one from the Crystallography Open Database"}, "values": {"conductivity_W_per_m_K": 1.9, "conductivity_by_axis_W_per_m_K": {"a": 2.2, "b": 2.2, "c": 1.2}, "isotopically_pure_conductivity_W_per_m_K": 1.9, "conductivity_in_100_nm_grains_W_per_m_K": 1.5, "conductivity_by_axis_within_one_100_nm_grain_W_per_m_K": {"a": 1.8, "b": 1.8, "c": 0.94}, "frequency_below_which_heat_is_carried_in_100_nm_grains_cm-1": {"50%": 56, "90%": 114}, "percent_of_heat_by_the_lowest_three_branches_in_100_nm_grains": 66, "lattice_thermal_diffusivity_mm2_per_s": 1.3, "isochoric_heat_capacity_MJ_per_m3_K": 1.46, "heat_carriers": {"median_free_path_nm": 14, "median_speed_km_per_s": 2.0, "median_lifetime_ps": 6.8, "percent_of_heat_capacity_that_carries_half_the_heat": 2.0}, "frequency_below_which_heat_is_carried_cm-1": {"50%": 48, "90%": 110}, "percent_of_heat_by_frequency_cm-1": {"0 to 20": 11, "20 to 40": 27, "40 to 60": 25, "60 to 80": 10, "80 to 100": 11, "100 to 120": 12, "over 120": 5}, "percent_of_heat_by_branch": {"1": 24, "2": 23, "3": 26, "4": 2, "5": 4, "6": 4, "7 to 18": 18}, "modes_that_carry_the_most_heat": [{"branch": 3, "at": "q = (1/15, 0, 1/9)", "equivalent_wavevectors": 8, "frequency_cm-1": 27, "speed_km_per_s": 3.9, "lifetime_ps": 27, "percent_of_heat": 3.5}, {"branch": 1, "at": "q = (1/15, 0, 0)", "equivalent_wavevectors": 4, "frequency_cm-1": 12, "speed_km_per_s": 2.4, "lifetime_ps": 82, "percent_of_heat": 2.4}, {"branch": 3, "at": "q = (1/15, 0, 0)", "equivalent_wavevectors": 4, "frequency_cm-1": 20, "speed_km_per_s": 4.2, "lifetime_ps": 28, "percent_of_heat": 2.3}, {"branch": 3, "at": "q = (1/15, 1/15, 1/9)", "equivalent_wavevectors": 8, "frequency_cm-1": 33, "speed_km_per_s": 3.7, "lifetime_ps": 14, "percent_of_heat": 1.4}, {"branch": 3, "at": "q = (2/15, 1/15, 1/9)", "equivalent_wavevectors": 16, "frequency_cm-1": 46, "speed_km_per_s": 3.5, "lifetime_ps": 8.7, "percent_of_heat": 1.4}, {"branch": 2, "at": "q = (1/15, 1/15, 1/9)", "equivalent_wavevectors": 8, "frequency_cm-1": 22, "speed_km_per_s": 2.6, "lifetime_ps": 26, "percent_of_heat": 1.3}, {"branch": 2, "at": "q = (2/15, 1/15, 1/9)", "equivalent_wavevectors": 16, "frequency_cm-1": 30, "speed_km_per_s": 2.5, "lifetime_ps": 15, "percent_of_heat": 1.2}, {"branch": 2, "at": "q = (0, 0, 1/9)", "equivalent_wavevectors": 2, "frequency_cm-1": 11, "speed_km_per_s": 2.3, "lifetime_ps": 87, "percent_of_heat": 1.1}], "heat_capacity_weighted_anharmonic_linewidth_percent_of_frequency": 2.3, "cubic_forces_at_classical_thermal_displacements_percent_of_harmonic": 28, "four_phonon_percent_of_heat_carrying_phonons_scattering": 14, "tunnelling_percent_of_conductivity": 5}, "ground_state": {"method": "r²SCAN", "program": "dft", "energy_above_hull_meV_per_atom": 0, "magnetic_order": "antiferromagnetic"}, "notes_on_the_results": {"notes": ["The conductivity would be 19% higher without four-phonon scattering, and 1% lower in the relaxation-time approximation.", "Our own correction for the longest sound waves, which phono3py's mesh samples poorly, gives 8% of the conductivity.", "Tunnelling isn't calculated again for the mean values without four-phonon scattering, with one isotope of each element and in grains, but is held at 0.09 W/(m K).", "By the fitted force constants, the lowest optical mode at Γ is 74 cm⁻¹, moving the atoms mostly perpendicular to c, with 66% of its kinetic energy on Sn, 19% on Mn and 15% on Sr; and the lowest mode of the waves that double the cell, at Z, is 37 cm⁻¹, moving the atoms mostly perpendicular to c, with 51% of its kinetic energy on Sn, 25% on Sr and 24% on Mn. Under 40 cm⁻¹ the fit can be off by tens of cm⁻¹, and can hide a weak instability.", "A separate calculation of its harmonic spectrum, by frozen waves, found no imaginary mode at its own wavevectors.", "The remaining notes are on the crystal's structure and ground state.", "Calculated moments can open a gap as narrow as this crystal's in one that is really a metal, as r²SCAN's do in TaSe₂, though a real gap may also be wider."]}, "run_times": {"this_property": ["Drawing of randomly displaced supercells: 1 s on 4 vCPUs (AMD EPYC).", "r²SCAN single point, 58 runs (spin-polarised): from 52 s (36 atoms, 24 k-points) to 6.1 min (60 atoms, 48 k-points) on 16 vCPUs (AMD EPYC), summing to 1.8 h.", "phono3py and FourPhonon, phonon Boltzmann transport with three-phonon scattering and randomly sampled four-phonon processes, after a fit of force constants to given forces (6 atoms, 2,025 three-phonon q-points): 4.3 min on 16 vCPUs (AMD EPYC).", "Together these used 31 vCPU-hours."]}}